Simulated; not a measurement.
{"formula": "Ag2Al2Se3S", "space_group": "C2", "property": "phonon spectrum", "method": {"name": "harmonic phonons by finite displacements in r²SCAN", "program": "The DFT code for the forces and phonopy 4.13 for the dynamical matrices, with our own scripts for the force constants, their interpolation and the sums", "known_error": "In our tests of r²SCAN on insulators without moments, the highest optical frequency at Γ, without any longitudinal shift, was typically 1.3% from the measured one (91 crystals) and the entropy at 298 K 1.2% (62), with nine in ten within about 6 and 4%, but one soft polar mode was 30% too low. Those tests had phonopy's usual interpolation, and not this one, which hasn't been tested against measurement. It's least sure for the softest sound waves, which it can make too stiff or too soft, and so for the displacements, above all in layers, chains or molecules."}, "notes": ["The force constants are from frozen waves at 6 distinct wavevectors, on a superlattice that is at least 11 Å across. One further wave was calculated apart, and the interpolation doesn't use it.", "The LO–TO splitting is from Born charges and ε∞ found by perturbation theory with r²SCAN.", "The optical frequencies at Γ are without the shift of the longitudinal modes.", "The sums over the modes are given whether or not the crystal survives to each temperature, and leave out anharmonicity and thermal expansion.", "An instability between the calculated wavevectors could be missed, as could a weak one to a uniform strain.", "The Debye temperature is that of a Debye spectrum with the same mean frequency, and can lie far from the usual one, which rests on the sound waves.", "Wavevectors q are in the reciprocal axes of the conventional cell.", "The remaining notes are on the crystal's structure and ground state.", "r²SCAN puts Cu's and Ag's filled d levels too high, so such a compound's gap is typically 0.6 to 1.1 eV too narrow, and can close."], "values": {"has_imaginary_modes": false, "highest_frequency_cm-1": 457, "optical_frequencies_at_gamma_cm-1": [26, 35, 54, 64, 96, 96, 149, 151, 151, 155, 159, 171, 217, 236, 248, 337, 344, 359, 364, 401, 420], "highest_longitudinal_frequency_at_gamma_cm-1": 457, "frequencies_at_zone_boundary_cm-1": {"q = (1, 0, 1/2)": [28, 38, 41, 56, 61, 65, 81, 98, 129, 133, 137, 138, 155, 163, 174, 208, 221, 255, 336, 342, 358, 383, 408, 444], "q = (1, 0, 0)": [28, 32, 43, 50, 50, 54, 93, 101, 129, 137, 138, 147, 147, 149, 169, 205, 229, 247, 338, 351, 370, 386, 416, 438], "q = (1/2, 1/2, 0)": [30, 36, 45, 51, 57, 68, 84, 104, 119, 127, 138, 140, 152, 159, 172, 217, 232, 244, 337, 358, 363, 370, 416, 429], "q = (1/2, 1/2, 1/2)": [34, 34, 40, 45, 49, 51, 89, 98, 123, 132, 140, 145, 152, 160, 171, 217, 230, 249, 340, 355, 368, 374, 409, 431], "q = (0, 0, 1/2)": [34, 34, 42, 49, 61, 66, 95, 101, 115, 126, 133, 137, 142, 166, 177, 216, 238, 243, 342, 355, 356, 386, 400, 433]}, "dispersion_cm-1": {"(ζ, 0, 0)": {"ζ = 0": [0, 0, 0, 26, 35, 54, 64, 96, 97, 151, 151, 152, 155, 161, 171, 221, 236, 249, 344, 358, 359, 366, 401, 439], "ζ = 1/4": [14, 16, 27, 31, 38, 53, 67, 95, 99, 149, 150, 151, 153, 161, 171, 220, 233, 249, 343, 355, 363, 369, 403, 439], "ζ = 1/2*": [22, 26, 39, 39, 45, 52, 81, 93, 102, 144, 148, 149, 151, 159, 170, 216, 229, 249, 340, 353, 367, 377, 409, 439], "ζ = 3/4*": [27, 31, 43, 48, 50, 51, 93, 97, 114, 138, 145, 147, 149, 153, 170, 208, 228, 248, 339, 352, 369, 383, 414, 438], "ζ = 1": [28, 32, 43, 50, 50, 54, 93, 101, 129, 137, 138, 147, 147, 149, 169, 205, 229, 247, 338, 351, 370, 386, 416, 438]}, "(0, ζ, 0)": {"ζ = 0": [0, 0, 0, 26, 35, 54, 64, 96, 98, 149, 151, 153, 156, 159, 171, 217, 236, 248, 337, 353, 364, 369, 420, 424], "ζ = 1/4*": [26, 28, 29, 43, 52, 59, 72, 93, 99, 138, 143, 146, 159, 164, 172, 218, 237, 244, 336, 354, 365, 369, 421, 423], "ζ = 1/2*": [35, 35, 43, 50, 58, 68, 88, 103, 108, 129, 133, 140, 156, 164, 169, 217, 235, 242, 338, 358, 362, 372, 421, 424], "ζ = 3/4*": [32, 41, 43, 50, 54, 56, 91, 104, 125, 136, 136, 142, 151, 157, 167, 209, 230, 246, 341, 352, 364, 381, 418, 432], "ζ = 1": [28, 32, 43, 50, 50, 54, 93, 101, 129, 137, 138, 147, 147, 149, 169, 205, 229, 247, 338, 351, 370, 386, 416, 438]}, "(0, 0, ζ)": {"ζ = 0": [0, 0, 0, 26, 35, 54, 64, 97, 100, 149, 151, 153, 155, 159, 171, 221, 236, 248, 344, 349, 359, 384, 401, 429], "ζ = 1/8*": [14, 18, 25, 35, 36, 55, 67, 96, 99, 145, 149, 151, 154, 160, 171, 221, 236, 247, 344, 350, 359, 384, 401, 430], "ζ = 1/4*": [25, 30, 35, 40, 52, 59, 80, 96, 98, 137, 143, 147, 150, 163, 174, 219, 236, 246, 343, 352, 359, 384, 401, 431], "ζ = 3/8*": [31, 35, 38, 48, 59, 64, 94, 100, 104, 129, 137, 141, 145, 165, 176, 217, 237, 244, 342, 353, 357, 386, 401, 432], "ζ = 1/2": [34, 34, 42, 49, 61, 66, 95, 101, 115, 126, 133, 137, 142, 166, 177, 216, 238, 243, 342, 355, 356, 386, 400, 433]}}, "density_of_states": {"bin_width_cm-1": 25, "percent_of_modes": [1, 16, 9, 8, 4, 14, 11, 1, 5, 7, 1, 0, 0, 5, 9, 3, 4, 4, 0]}, "mean_frequency_cm-1": 185, "mean_frequency_by_element_cm-1": {"Ag": 70, "Al": 313, "Se": 151, "S": 258}, "debye_temperature_of_the_mean_frequency_K": 354, "widest_gap_cm-1": 81, "branch_groups": [{"branches": 15, "range_cm-1": [0, 177], "kinetic_energy_percent": {"Se": 49, "Ag": 39}}, {"branches": 3, "range_cm-1": [205, 255], "kinetic_energy_percent": {"S": 55, "Se": 28, "Al": 13}}, {"branches": 4, "range_cm-1": [336, 388], "kinetic_energy_percent": {"Al": 81, "Se": 18}}, {"branches": 2, "range_cm-1": [400, 457], "kinetic_energy_percent": {"Al": 60, "S": 38}}], "zero_point_energy_meV_per_atom": 34.4, "vibrational_free_energy_meV_per_atom": {"50 K": 33, "100 K": 27, "200 K": 5, "298 K": -28, "600 K": -170, "1000 K": -417}, "vibrational_entropy_J_per_K_mol_atoms": {"50 K": 6.7, "100 K": 14.9, "200 K": 27.5, "298 K": 36.2, "600 K": 52.8, "1000 K": 65.4}, "isochoric_heat_capacity_J_per_K_mol_atoms": {"50 K": 8.9, "100 K": 15.1, "200 K": 20.8, "298 K": 22.8, "600 K": 24.4, "1000 K": 24.7}, "isochoric_specific_heat_at_298_K_J_per_g_K": 0.339, "mean_on_site_force_constant_N_per_m": {"Ag": 45, "Al": 176, "Se": 137, "S": 149}, "rms_displacement_along_one_axis_at_298_K_Å": {"Ag": 0.177, "Al": 0.107, "Se": 0.118, "S": 0.116}, "rms_displacement_along_one_axis_at_0_K_Å": {"Ag": 0.055, "Al": 0.053, "Se": 0.045, "S": 0.054}, "rms_displacement_by_axis_at_298_K_Å": {"Ag": {"a": 0.18, "b": 0.163, "c": 0.18}, "Al": {"a": 0.105, "b": 0.108, "c": 0.108}, "Se": {"a": 0.127, "b": 0.114, "c": 0.112}, "S": {"a": 0.102, "b": 0.114, "c": 0.115}}}, "structure": {"cell": {"a": 12.223, "b": 5.982, "c": 5.883, "beta": 118.28}, "sites": [["Ag", "4c", 0.1158, 0, 0.8415], ["Al", "4c", 0.1233, 0.489, 0.3775], ["Se", "2a", 0, 0.7069, 0], ["Se", "4c", 0.2539, 0.7348, 0.7204], ["S", "2b", 0, 0.296, 0.5]], "relaxed_in": "r²SCAN", "starting_structure": "a calculated one from the Open Quantum Materials Database"}, "ground_state": {"method": "r²SCAN", "program": "dft", "energy_above_hull_meV_per_atom": 3, "magnetic_order": "none"}, "notes_on_the_results": {"notes": ["For the interpolation, each force constant, apart from the dipoles' part, which is summed by Ewald's method, is shared among its pair's periodic images, with weights that fall as the seventh power of their distance, and the shares are then adjusted to meet Born and Huang's conditions of rotational invariance and zero stress. That leaves the modes at the superlattice's own wavevectors as they were calculated.", "Calculated apart, the lowest mode is 14 cm⁻¹ at q = (1/4, 0, 0), where the interpolation gives 13.", "The zone's boundary is listed only where a wave doubles the cell. The softest mode there has 63% of its kinetic energy on Ag and 32% on Se. Ag moves furthest.", "The dispersion's lines are in the reciprocal axes of the conventional cell, and run from Γ up to the wave that doubles the primitive cell. A point with * is interpolated, which is least sure for the lowest branches, and can make a real mode imaginary, or an imaginary one real. At ζ = 0 the longitudinal modes have their shift for that direction."]}, "run_times": {"this_property": ["r²SCAN single point, 28 runs (8 atoms): from 20 s (128 k-points) to 30 s (240 k-points) on 4 vCPUs (AMD EPYC), summing to 11 min.", "r²SCAN single point, 99 runs: from 8 s (16 atoms, 64 k-points) to 1.8 min (64 atoms, 30 k-points) on 16 vCPUs (AMD EPYC), summing to 39 min.", "r²SCAN DFPT permittivity and Born charges with their ground state (8 atoms, 75 k-points, further k-points of its own for the field's response): 77 s on 4 vCPUs (Intel Xeon 6975P-C).", "phonopy, phonon spectrum and thermal properties from given force constants (8 atoms): 3 s on 4 vCPUs (AMD EPYC).", "phonopy, phonon spectrum and thermal properties from given force constants (8 atoms): 15 s on 1 vCPU (Intel Xeon).", "phonopy, phonon density of states from given force constants (8 atoms): 7 s on 1 vCPU (Intel Xeon).", "phonopy, phonon dispersion from given force constants (8 atoms): 1 s on 1 vCPU (Intel Xeon).", "Together these used 11 vCPU-hours."]}}